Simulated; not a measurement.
{"formula": "C6H5ClIN", "space_group": "P2_12_12_1", "property": "refractive index and optical absorption", "method": {"name": "r²SCAN+rVV10 by independent particles, moved to HSE06's gap, without excitons, local fields, phonons or spin–orbit coupling", "program": "dft", "known_error": "In our tests on three crystals of molecules or rare-gas atoms the refractive index was 6 to 9% too high, partly because their relaxed cells are denser than the measured ones."}, "notes": ["Local fields, which are strong in a molecule or a molecular ion, would lower the index most along its bonds, and can halve the birefringence. If p, d or f levels of I form a band edge, spin–orbit coupling mixes them, which can brighten a weak or forbidden transition, though not one that parity forbids.", "The onsets rest on HSE06's gap, which is too narrow in such crystals, and leave out excitons, which lower a real edge and so take back much of that error, or reverse it. In our two tests, that gap lay 0.3 and 0.4 eV above the measured edge of absorption.", "The remaining notes are on the crystal's structure and ground state.", "In a crystal of molecules, the gap in r²SCAN+rVV10 was typically 35 to 45% narrower than by G₀W₀ in our tests."], "structure": {"cell": {"a": 4.093, "b": 11.256, "c": 15.711}, "sites": [["C", "4a", 0.0227, 0.0363, 0.4771], ["C", "4a", 0.0422, 0.5929, 0.1685], ["C", "4a", 0.0789, 0.1171, 0.412], ["C", "4a", 0.1511, 0.4305, 0.0364], ["C", "4a", 0.2142, 0.4892, 0.1847], ["C", "4a", 0.2333, 0.5906, 0.6191], ["H", "4a", 0.0933, 0.6708, 0.631], ["H", "4a", 0.1134, 0.711, 0.4862], ["H", "4a", 0.2161, 0.1977, 0.4236], ["H", "4a", 0.19, 0.5286, 0.7477], ["H", "4a", 0.2012, 0.3773, 0.9133], ["N", "4a", 0.1985, 0.3457, 0.9737], ["I", "4a", 0.2032, 0.0791, 0.5983], ["Cl", "4a", 0.0203, 0.1962, 0.2505]], "relaxed_in": "r²SCAN+rVV10", "starting_structure": "a measured one from the Crystallography Open Database"}, "values": {"refractive_index_at_long_wavelengths": 1.87, "electronic_permittivity": 3.51, "refractive_index_at_589_nm": 1.93, "refractive_index_at_589_nm_by_polarisation": {"along a": 1.74, "along b": 1.94, "along c": 2.1}, "birefringence_at_long_wavelengths": 0.324, "birefringence_at_589_nm": 0.363, "abbe_number": 20, "onset_of_direct_absorption_at_1_per_μm_eV": 4.04, "onset_above_band_gap_eV": 0.03, "onset_of_direct_absorption_at_10_per_μm_eV": 4.23, "direct_absorption_at_589_nm_per_μm": 0, "efficiency_of_an_ideal_solar_cell_0.5_μm_thick_by_direct_absorption_percent": 0.0}, "ground_state": {"method": "r²SCAN+rVV10", "program": "dft", "energy_above_hull_meV_per_atom": 293, "magnetic_order": "none"}, "notes_on_the_results": {"notes": ["Every transition is moved up by 0.80 eV, which makes the least direct gap 4.03 eV, as in HSE06. The band gap in HSE06 is 4.01 eV, and without phonons nothing is absorbed between the two.", "The transition across r²SCAN+rVV10's least direct gap, at Γ, is weak: its Kane energy 2|p|²/m is 0.41 eV, as a mean over polarisations (0.00 along a, 0.68 along b and 0.55 along c). That is summed over the 2 transitions within about 0.03 eV of the lowest. The first transition at that point whose mean Kane energy is 1 eV or more lies 0.75 eV higher.", "The polarisations' onsets lie close together: their spread, from where one reaches 1 per μm to where all do, is 0.02 eV.", "Up to 11 eV, the mean ε₂, smoothed by 0.1 eV, has 5 peaks, of which the lowest in energy and the most prominent are 4.4 at 5.1 eV, 2.4 at 6.9 eV, 3.4 at 7.9 eV and 3.3 at 10.7 eV."]}, "run_times": {"this_property": ["HSE06 single point with band energies (56 atoms, 10 k-points, bands at 6 k-points): 53 s on 32 vCPUs (Intel Xeon).", "r²SCAN+rVV10 single point with independent-particle optics (56 atoms, 24 k-points, 275 bands, k·p interpolation between the k-points): 54 s on 16 vCPUs (AMD EPYC).", "r²SCAN+rVV10 single point with independent-particle optics (56 atoms, 24 k-points, 1 k-point for the optics, 85 empty bands): 55 s on 16 vCPUs (Intel Xeon).", "Together these used 57 vCPU-minutes."]}}